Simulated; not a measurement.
{"formula": "K2CrO4", "space_group": "Pnma", "property": "the optical frequencies, with the atoms that move in each", "method": {"name": "lattice dynamics at Γ, starting from the crystal as relaxed in MS2", "program": "VASP 6.6.1", "run_in": "MS2", "as_run": ["VASP calculated the vibrations at Γ from displacements in MS2, for the relaxed crystal."], "in_general": "The harmonic frequencies at the zone centre of the primitive cell are calculated in the ground state's own method and magnetic order, for a metal or an insulator. They leave out the longitudinal shift, anharmonicity and the rest of the zone, so they can't show that a crystal is stable. Against 15 or more crystals' measurements, r²SCAN's and HSE06's highest frequency was typically 2 or 3% off, more if soft. Our DFT code gives the force constants, or VASP the forces on displaced atoms, from which our own scripts take them. The scripts impose the crystal's symmetry and the acoustic sum rule, and find the modes."}, "notes": ["VASP calculated the vibrations at Γ from displacements in MS2, for the relaxed crystal."], "caution": "Some of these results are doubtful; see the notes after them.", "structure": {"cell": {"a": 7.647, "b": 5.881, "c": 10.387}, "sites": [["K", "4c", 0.011, 0.25, 0.1981], ["K", "4c", 0.3359, 0.25, 0.9174], ["Cr", "4c", 0.272, 0.25, 0.5781], ["O", "4c", 0.1985, 0.25, 0.4289], ["O", "4c", 0.4862, 0.25, 0.5792], ["O", "8d", 0.1981, 0.0219, 0.6517]], "relaxed_in": "MS2", "starting_structure": "a measured one from the Crystallography Open Database"}, "values": {"lowest_optical_vibration_at_Γ_in_cm⁻¹": -15, "highest_vibration_at_Γ_without_the_longitudinal_shift_in_cm⁻¹": 969}, "notes_on_the_results": {"notes": ["Optical vibrations at Γ in cm⁻¹, each with the element that has the largest share of its kinetic energy: 15i (58% O), 31 (60% O), 34 (77% O), 48 (90% O), 50 (57% O), 56 (41% K), 56 (74% O), 64 (61% O), 66 (60% K), 69 (60% O), 79 (80% K), 83 (38% O), 83 (81% O), 85 (53% K), 89 (70% K), 90 (63% K), 93 (60% K), 94 (47% O), 101 (53% O), 103 (66% K), 106 (57% K), 107 (89% O), 107 (53% K), 109 (47% O), 110 (58% O), 110 (69% K), 116 (49% O), 116 (62% O), 117 (66% O), 120 (86% K), 125 (59% K), 132 (93% K), 133 (66% K), 135 (52% K), 138 (62% K), 139 (61% K), 139 (70% K), 144 (75% K), 149 (74% K), 155 (77% K), 158 (68% K), 159 (81% K), 165 (60% K), 173 (85% K), 174 (91% K), 346 (100% O), 348 (99% O), 352 (100% O), 353 (99% O), 354 (100% O), 356 (100% O), 358 (99% O), 364 (100% O), 390 (76% O), 393 (76% O), 395 (77% O), 395 (75% O), 396 (78% O), 397 (78% O), 398 (78% O), 402 (78% O), 407 (78% O), 409 (79% O), 410 (80% O), 411 (78% O), 902 (74% O), 905 (90% O), 905 (97% O), 906 (96% O), 915 (92% O), 917 (66% O), 917 (66% O), 917 (66% O), 919 (66% O), 921 (75% O), 924 (70% O), 930 (69% O), 946 (66% O), 948 (68% O), 960 (66% O), 969 (69% O). In a polar crystal these are the transverse frequencies.", "The lowest frequency is too near zero to tell whether the crystal would distort, since for such a vibration a real one under 27 cm⁻¹ can't be told from an imaginary one.", "By site, the lowest vibration's kinetic energy is 38% O2, 19% O3, 17% K2, 13% K1 and 12% Cr.", "With an imaginary vibration, no element's frequency in step with its copies is given, nor the root mean square of all."], "on_the_method": {"caveats": ["The lowest frequency is too near zero to tell whether the crystal would distort, since for such a vibration a real one under 27 cm⁻¹ can't be told from an imaginary one."]}}, "run_times": {"this_calculation": ["VASP, MS2 forces in one displaced cell for Γ phonons, 26 runs (28 atoms, 24 k-points): 5.5 to 15 min each on 16 vCPUs, summing to 3.8 h."]}}